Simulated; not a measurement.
{"fragment": "CHOH", "formula": "CH2O", "covered_by": "dmpd*, 2 in the cell, or 1.2 a nm²", "abbreviations": {"dmpd": "2,4-dimethylpentadienyl, C7H11"}, "face": "Ru(10-15)", "about": "Part of a network of reactions for the thermal atomic layer deposition of Ru on itself. The slab was cut from the crystal at rev-vdW-DF2's lattice (a = 2.711, c = 4.276 Å), and is 7.2 Å thick, with its lowest 50% of atoms held. It has narrow (0001) terraces, between steps of both close-packed sorts. In rev-vdW-DF2's tests of this slab with Cl, CO and an adatom, a finer k-mesh than the energies' moved an energy of adsorption by up to 0.01 eV (0.6%), a wider cell (where the site was the same) by 0.01 eV (0.6%), and more held layers by 0.13 eV (7.0%), where the percentages are of those energies' mean size.", "method": "Plane-wave PAW DFT in our DFT code. rev-vdW-DF2 made the structures and vibrations, from starts that learned potentials proposed, and r²SCAN+rVV10, optB88-vdW and RPBE are single points on those structures. optB88-vdW is close kin to rev-vdW-DF2, so their agreement shows little. RPBE has no dispersion, so it binds large fragments too weakly, to the slab and to each other. A star marks what is adsorbed. Energies are electronic, with no zero-point energy unless they say so. PET-MAD ran with D3 dispersion. The slab is Ru100, with its lowest 50 atoms held, in a cell of 1.69 nm² by 25 Å, with a dipole correction. Its k-mesh is 2×2 shifted for structures and 2×2 shifted for energies, which are extrapolated from a Gaussian smearing of 0.2 eV. Each energy had a search for lower electronic states. rev-vdW-DF2's also tested for a magnet, and the other methods have spin only where it found one. In a bond or a structure the slab's atoms are marked (s) and the layer's (l), and z is from the slab's highest atom under the layer alone. Atoms count as bonded within 1.22 times the sum of their covalent radii plus 0.1 Å, and hollows of different stacking aren't told apart. Wavenumbers are with the slab held still, so by the reduced mass the stretch of a bond to one of its atoms is too low, by up to about half where that atom is much the lighter. The layer is held still too, so the stretch of a heavy atom's bond to one of its light atoms can be several times too low. The layer's copies are spectators, and whatever the equation names is added to them. Every structure has that same count, which stay whole on the slab but are arranged anew, and its energy is taken against the layer alone, as its own search arranged it, which needn't be the lowest way. What is added can squeeze the spectators into the rest of a small cell, which can cost more than on a wide face at this coverage. Only a metal atom that is added, bare or in a complex, may bond to spectators, and not if one of its ligands is their like. Any other bond to one counts as another species, and so as another step. Whether such a layer would form, or last at a process's temperature, isn't tested here.", "the_layer_alone_in_rev-vdW-DF2": {"copies_by_their_bonds": {"C to 1 Ru (×3); C to 2 Ru (×2)": 1, "C to 1 Ru (×2); C to 2 Ru (×3)": 1}}, "known_errors": ["Against 9 binding energies of H, O and small molecules on Ru, Rh and Ir, derived from measurements, the mean absolute error was 0.33 eV (29% of the mean size) in rev-vdW-DF2, 0.49 (43%) in r²SCAN+rVV10, 0.33 (29%) in optB88-vdW and 0.29 (25%) in RPBE. In rev-vdW-DF2, all of them were too strong. RPBE's error is mostly that of NH₃ and two alkanes, which it binds too weakly or not at all. In rev-vdW-DF2, 7 differences between them of over 0.2 eV (0.61 on average) were 25% off, and 100% had the right sign. So rev-vdW-DF2 missed our pass mark (0.2 eV and 25%, with differences under 50% off and 85% right in sign). Trends between faces are barely tested. No measured case had a halogen, a precursor or a large ligand, or was on Mo or a compound.", "That check is of clean faces. Among spectators only two values were checked, water's binding among O on Ru and CO's barrier to burning among O on Rh (with 0.44 of a layer, against the measured 0.5), and the mean absolute error was 0.18 eV (20% of the mean size) in rev-vdW-DF2, 0.33 (37%) in r²SCAN+rVV10, 0.18 (21%) in optB88-vdW and 0.27 (30%) in RPBE. These are too few for a pass.", "A lower arrangement may exist. A fragment that is no step's reactant has seldom had such a start.", "Of 161 random states and tops on covered faces, a search twice as long from another seed found one lower by over 0.1 eV for 29 (18%), by 1.12 eV at most, and only a higher one for 25. It found one for 1 of the 2 that had none.", "In 14 random cases with no spin in the narrower cells, VASP's r²SCAN+rVV10 gave the saddles' heights over their two ends within 0.008 eV of this program's on average (1.0% of their mean size), and 0.04 eV at worst."], "search": "The learned potential PET-MAD relaxed 66 starts, and then 32 changes to the lowest. Some were set aside, as it bonded to a spectator (5 starts); it broke up (1 start); a spectator broke up (1 start). Another learned potential relaxed the lowest again. DFT relaxed 4 of the proposed structures.", "reaction": "CH4(g) + H2O(g) → CHOH* + 2 H2(g)", "its_energy_eV": {"covered": {"rev-vdW-DF2": 0.79, "r²SCAN+rVV10": 0.84, "optB88-vdW": 0.77, "RPBE": 1.5, "range": "0.73 eV, 75% of their mean size (0.07 eV without RPBE)", "signs": "agree"}, "clean": {"rev-vdW-DF2": 0.85, "r²SCAN+rVV10": 0.91, "optB88-vdW": 0.85, "RPBE": 1.5}}, "rise_from_the_clean_face_eV": {"rev-vdW-DF2": -0.06, "r²SCAN+rVV10": -0.07, "optB88-vdW": -0.08, "RPBE": 0.0, "range": "0.08 eV, of values near zero (0.02 eV without RPBE)", "signs": "too near zero to tell"}, "in_rev-vdW-DF2": {"bonded": "C to 2 Ru", "bonded_on_the_clean_face": "C to 2 Ru", "bonds_to_the_slab_Å": {"C1–Ru(s)": [2.03, 2.07]}, "own_bonds_Å": {"C1–H2": 1.11, "C1–O3": 1.39, "O3–H4": 0.99}, "bader_charge_e": -0.31, "bader_charges_e": {"C1": 0.17, "H2": 0.04, "O3": -1.06, "H4": 0.54}, "work_function_eV": {"the_layer_alone": 4.01, "with_it": 4.09}, "wavenumbers_cm-1": "86 138 235 421 476 494 760 1018 1113 1310 2912 3322", "to_the_nearest_spectators_Å": ["C1–H(l) 2.51", "O3–H(l) 4.79"], "structure_Å": "C1 0.00 0.00 1.44; H2 0.68 0.33 2.24; O3 -1.13 -0.55 2.03; H4 -1.73 -0.87 1.31; Ru(s) -0.46 1.44 0.02; Ru(s) 0.92 -1.08 -0.01; H(l) -0.96 2.12 2.38; H(l) -1.24 -5.32 2.39"}, "notes": ["Some of the clean face's values are from a cell of another width."], "run_times": ["a search for a fragment's layers with the learned potential PET-MAD (190 atoms): 2,740 s on 16 vCPUs (AMD EPYC).", "anneals by molecular dynamics, and relaxations with a learned potential, and not DFT (136 atoms): 121 s on one shared H100.", "relaxations with a learned potential, and not DFT, 2 runs (136 to 140 atoms): 1 to 2 s each on one shared H100.", "rev-vdW-DF2 relaxation of a slab in our DFT code, 8 runs (136 to 140 atoms): 229 to 764 s each on 16 vCPUs (AMD EPYC, Intel Xeon).", "rev-vdW-DF2 single point on a slab in our DFT code, with a search for lower electronic states, 3 runs (136 to 140 atoms): 202 to 1,161 s each on 16 vCPUs (AMD EPYC, Intel Xeon).", "a search for a fragment's poses with the learned potential PET-MAD (104 atoms): 361 s on 16 vCPUs (Intel Xeon).", "a search for a fragment's poses among spectators with the learned potential PET-MAD (140 atoms): 467 s on 16 vCPUs (AMD EPYC).", "r²SCAN+rVV10 single point on a slab in our DFT code, with a search for lower electronic states, 2 runs (136 to 140 atoms): 408 to 913 s each on 16 vCPUs (AMD EPYC, Intel Xeon).", "optB88-vdW single point on a slab in our DFT code, with a search for lower electronic states, 2 runs (136 to 140 atoms): 75 to 86 s each on 16 vCPUs (AMD EPYC).", "RPBE single point on a slab in our DFT code, with a search for lower electronic states, 2 runs (136 to 140 atoms): 82 to 116 s each on 16 vCPUs (AMD EPYC, Intel Xeon).", "rev-vdW-DF2 force constants of an adsorbate by finite differences in our DFT code (140 atoms): 1,566 s on 16 vCPUs (AMD EPYC)."]}